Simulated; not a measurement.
{"formula": "MgCoTeO6", "space_group": "P312", "property": "refractive index and optical absorption", "method": {"name": "r²SCAN+U by independent particles, moved to HSE06's gap, without excitons, local fields, phonons or spin–orbit coupling", "program": "dft", "known_error": "We have no test on magnets, and in our tests on 54 other crystals with direct gaps over 1.2 eV, it missed the refractive index measured below the gap by 3% on average."}, "notes": ["In a magnet one shift for all transitions is crude, and those within an ion's own shell, which colour many such crystals, are missing. If p, d or f levels of Te form a band edge, spin–orbit coupling mixes them, which can brighten a weak or forbidden transition, though not one that parity forbids, and can shrink the spread between polarisations.", "The onsets share the error of HSE06's gap. In our tests on 44 magnetic insulators of 3d metals, HSE06 missed the measured gap, mostly an edge of absorption, by 0.7 eV on average, and was usually too wide.", "The remaining notes are on the crystal's structure and ground state.", "In our tests on oxides, the gap in r²SCAN with a U missed measured ones by 0.5 eV on average, and was about as often too wide as too narrow.", "r²SCAN+U can choose the wrong magnetic order, or give one to a crystal that really has none."], "caution": "Some of these results are doubtful; see the notes after them.", "structure": {"cell": {"a": 4.928, "c": 4.519}, "sites": [["Mg", "1a", 0, 0, 0], ["Co", "1d", "1/3", "2/3", 0.5], ["Te", "1f", "2/3", "1/3", 0.5], ["O", "6l", 0.0077, 0.3581, 0.7282]], "relaxed_in": "r²SCAN+U (U = 2.3 eV on Co)", "starting_structure": "a guess, made by putting other elements into a structure that a learned potential had relaxed, and scaling its cell"}, "values": {"refractive_index_at_long_wavelengths": 2.23, "electronic_permittivity": 4.98, "refractive_index_at_589_nm": 2.39, "refractive_index_at_589_nm_by_polarisation": {"across c": 2.49, "along c": 2.18}, "birefringence_at_long_wavelengths": 0.25, "birefringence_at_589_nm": 0.32, "abbe_number": null, "onset_of_direct_absorption_at_1_per_μm_eV": 2.79, "onset_above_band_gap_eV": 0.19, "onset_of_direct_absorption_at_10_per_μm_eV": 2.93, "direct_absorption_at_589_nm_per_μm": 0, "efficiency_of_an_ideal_solar_cell_0.5_μm_thick_by_direct_absorption_percent": 7.6}, "ground_state": {"method": "r²SCAN+U", "program": "dft", "energy_above_hull_meV_per_atom": 48, "magnetic_order": "antiferromagnetic"}, "notes_on_the_results": {"notes": ["Every transition is moved up by 1.26 eV, which makes the least direct gap 2.59 eV, as in HSE06. That is also its band gap.", "The transition across r²SCAN+U's least direct gap is forbidden or nearly so: its Kane energy 2|p|²/m is under 0.01 eV. The first transition at that point whose mean Kane energy is 1 eV or more lies 2.58 eV higher.", "Some polarisation reaches 1 per μm at 2.72 eV, and at 2.87 eV all of them do, a spread of 0.15 eV. By axis, it is first reached at 2.77 eV across c and 2.87 eV along c.", "Up to 10 eV, the mean ε₂, smoothed by 0.1 eV, has 5 peaks, of which the lowest in energy and the most prominent are 2.9 at 3.1 eV, 4.6 at 4.4 eV, 5.4 at 5.2 eV and 5.4 at 6.3 eV.", "The mean index rises by 0.1914 from 656 to 486 nm, for an Abbe number of 7.3, which doesn't count, since the crystal absorbs at or near those wavelengths.", "Sunlight (AM1.5G) offers 5.1 mA/cm² above the band gap of 2.59 eV, of which a film 500 nm thick on a mirror, with no reflection at its front, absorbs 3.6. With only the radiative loss of a perfect absorber with that gap, a film's efficiency would be 7.6%.", "The order of its spins splits polarisations that the given structure makes alike, so the spread of the onsets is unsure, and the birefringence may owe something to that order."]}, "run_times": {"this_property": ["HSE06 single point with band energies (18 atoms, 36 k-points, bands at 4 k-points, spin-polarised): 60 s on 16 vCPUs (AMD EPYC).", "r²SCAN+U single point with independent-particle optics (18 atoms, 256 k-points, 135 bands, k·p interpolation between the k-points, spin-polarised): 56 s on 16 vCPUs (AMD EPYC).", "r²SCAN+U single point with independent-particle optics (18 atoms, 256 k-points, 1 k-point for the optics, 33 empty bands, spin-polarised): 50 s on 16 vCPUs (AMD EPYC).", "Together these used 44 vCPU-minutes."]}}